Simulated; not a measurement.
{"formula": "Cs2AuF6", "space_group": "C2/m", "property": "band gap", "method": {"name": "HSE06, without phonons or spin–orbit coupling, but for the values that name the coupling", "program": "dft", "known_error": "We have no test on such magnets, and in our tests on 44 magnetic insulators of 3d metals HSE06 missed the measured gap by 0.7 eV on average."}, "notes": ["Whether the gap is direct is judged in the zone of the magnetic cell, which is twice as large as the crystal's primitive cell and folds its bands.", "That is with the moments along c, and is only an estimate, since a magnet's band edges may be other states in the two methods.", "The remaining notes are on the crystal's structure and ground state.", "r²SCAN can choose the wrong magnetic order, or give one to a crystal that really has none."], "values": {"band_gap_eV": 2.61, "gap_type": "indirect", "least_direct_gap_eV": 2.65, "band_gap_with_spin_orbit_eV": 2.57, "sizes_of_the_largest_moments_within_atomic_spheres_μB": {"Au": 0.4, "F": 0.22}}, "structure": {"cell": {"a": 11.167, "b": 6.166, "c": 5.008, "beta": 89.84}, "sites": [["Cs", "4i", 0.3285, 0, 0.7084], ["Au", "2a", 0, 0, 0], ["F", "4i", 0.1686, 0, 0.2138], ["F", "8j", 0.0699, 0.2273, 0.7801]], "relaxed_in": "r²SCAN", "starting_structure": "a calculated one from the Alexandria database"}, "ground_state": {"method": "r²SCAN", "program": "dft", "energy_above_hull_meV_per_atom": 0, "band_gap_eV": 1.25, "band_gap_with_spin_orbit_eV": 1.2, "magnetic_order": "antiferromagnetic"}, "notes_on_the_results": {"notes": ["The gap with spin–orbit coupling is HSE06's, less the 0.04 eV that the coupling takes from the gap in r²SCAN on this structure."]}, "run_times": {"this_property": ["HSE06 single point with band energies (18 atoms, 24 k-points, bands at 4 k-points, spin-polarised): 41 s on 16 vCPUs (Intel Xeon)."]}}